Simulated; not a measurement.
{"formula": "LiCdBO3", "space_group": "P-1", "property": "lattice thermal conductivity", "of": {"temperature_K": 600}, "method": {"name": "the phonons' Boltzmann equation with three-phonon, four-phonon and isotope scattering, and wave-like tunnelling between branches, on forces from r²SCAN", "program": "The DFT code, phono3py 4.13 and FourPhonon 1.3, with our own scripts for the force constants", "known_error": "In our test of r²SCAN near 300 K on 7 crystals with such strongly damped phonons, it was typically a factor of 1.4 from the measured value, and mostly too low."}, "notes": ["The conductivity is a mean over directions, for the perfect lattice as it is at 0 K, whether or not that survives to this temperature.", "The force constants were fitted to the forces in 142 randomly displaced supercells, with Born charges found by perturbation theory with r²SCAN.", "The strongest bonds set the cubic forces' share, which says little of a loosely held atom.", "The carriers' medians are weighted by the heat that each mode carries, and that of the free path needn't be the product of the other two. These medians follow whichever modes still carry the heat, so more scattering can raise them.", "Branches are counted from the lowest at each wavevector.", "The phonons' mesh has 729 wavevectors, and a listed mode's share of the heat is that of all its equivalent wavevectors together. The modes nearest Γ also stand for the longer waves that the mesh misses, so their shares, and those of the lowest frequencies, depend on the mesh. The four-phonon rates are sampled at random, so the lifetime and share of a mode that is scattered mostly that way can be far off.", "Tunnelling between branches is in the conductivity, and is left out of the shares of the heat and of the medians.", "Wavevectors q are in the reciprocal axes of the conventional cell.", "The remaining notes are on the crystal's structure and ground state.", "The gap in r²SCAN is typically 20 to 30% too narrow, by our tests."], "caution": "Some of these results are doubtful; see the notes after them.", "structure": {"cell": {"a": 5.2, "b": 5.248, "c": 6.106, "alpha": 89.5, "beta": 67.56, "gamma": 60.96}, "sites": [["Li", "2i", 0.0657, 0.3651, 0.1654], ["Cd", "2i", 0.3437, 0.7411, 0.2656], ["B", "2i", 0.3016, 0.933, 0.7675], ["O", "2i", 0.1303, 0.8558, 0.6821], ["O", "2i", 0.2234, 0.224, 0.8038], ["O", "2i", 0.4589, 0.2839, 0.1762]], "relaxed_in": "r²SCAN", "starting_structure": "a measured one from the Crystallography Open Database"}, "values": {"conductivity_W_per_m_K": 2.9, "conductivity_by_axis_W_per_m_K": {"a": 2.9, "b": 3.3, "c": 2.5}, "principal_conductivities_W_per_m_K": [2.1, 3.0, 3.6], "isotopically_pure_conductivity_W_per_m_K": 3.0, "conductivity_in_100_nm_grains_W_per_m_K": 2.1, "conductivity_by_axis_within_one_100_nm_grain_W_per_m_K": {"a": 2.2, "b": 2.5, "c": 1.8}, "frequency_below_which_heat_is_carried_in_100_nm_grains_cm-1": {"50%": 55, "90%": 269}, "percent_of_heat_by_the_lowest_three_branches_in_100_nm_grains": 77, "lattice_thermal_diffusivity_mm2_per_s": 0.88, "isochoric_heat_capacity_MJ_per_m3_K": 3.27, "heat_carriers": {"median_free_path_nm": 31, "median_speed_km_per_s": 2.7, "median_lifetime_ps": 10, "percent_of_heat_capacity_that_carries_half_the_heat": 0.34}, "frequency_below_which_heat_is_carried_cm-1": {"50%": 52, "90%": 154}, "percent_of_heat_by_frequency_cm-1": {"0 to 50": 49, "50 to 100": 39, "100 to 150": 3, "150 to 200": 1, "200 to 250": 1, "250 to 300": 2, "300 to 350": 1, "over 350": 4}, "percent_of_heat_by_branch": {"1": 29, "2": 32, "3": 23, "4": 3, "5": 2, "6": 1, "7 to 36": 10}, "modes_that_carry_the_most_heat": [{"branch": 2, "at": "q = (0, 0, 1/9)", "equivalent_wavevectors": 2, "frequency_cm-1": 18, "speed_km_per_s": 2.9, "lifetime_ps": 100, "percent_of_heat": 4.5}, {"branch": 3, "at": "q = (0, 1/9, 0)", "equivalent_wavevectors": 2, "frequency_cm-1": 55, "speed_km_per_s": 5.9, "lifetime_ps": 14, "percent_of_heat": 3.3}, {"branch": 3, "at": "q = (1/9, 1/9, 0)", "equivalent_wavevectors": 2, "frequency_cm-1": 46, "speed_km_per_s": 5.3, "lifetime_ps": 15, "percent_of_heat": 2.8}, {"branch": 3, "at": "q = (1/9, 0, 0)", "equivalent_wavevectors": 2, "frequency_cm-1": 49, "speed_km_per_s": 5.1, "lifetime_ps": 17, "percent_of_heat": 2.8}, {"branch": 3, "at": "q = (0, 1/9, −1/9)", "equivalent_wavevectors": 2, "frequency_cm-1": 53, "speed_km_per_s": 5.5, "lifetime_ps": 14, "percent_of_heat": 2.5}, {"branch": 3, "at": "q = (1/9, 0, 1/9)", "equivalent_wavevectors": 2, "frequency_cm-1": 52, "speed_km_per_s": 5.5, "lifetime_ps": 12, "percent_of_heat": 2.4}, {"branch": 1, "at": "q = (0, 0, 1/9)", "equivalent_wavevectors": 2, "frequency_cm-1": 14, "speed_km_per_s": 2.2, "lifetime_ps": 88, "percent_of_heat": 2.4}, {"branch": 2, "at": "q = (0, 1/9, 0)", "equivalent_wavevectors": 2, "frequency_cm-1": 28, "speed_km_per_s": 3.3, "lifetime_ps": 31, "percent_of_heat": 2.3}], "heat_capacity_weighted_anharmonic_linewidth_percent_of_frequency": 6.0, "cubic_forces_at_classical_thermal_displacements_percent_of_harmonic": 22, "four_phonon_percent_of_heat_carrying_phonons_scattering": 21, "tunnelling_percent_of_conductivity": 15}, "ground_state": {"method": "r²SCAN", "program": "dft", "energy_above_hull_meV_per_atom": 0, "magnetic_order": "none"}, "notes_on_the_results": {"notes": ["The direction of the lowest principal value lies 22° from the normal to a and b.", "The conductivity would be 25% higher without four-phonon scattering, and unchanged in the relaxation-time approximation.", "Our own correction for the longest sound waves, which phono3py's mesh samples poorly, gives 16% of the conductivity.", "The grains' walls are taken to scatter every phonon. The conductivity in grains includes 0.42 W/(m K) of tunnelling, which was calculated again with the walls' scattering added to the modes' widths. The values by axis within one grain include tunnelling.", "Tunnelling isn't calculated again for the mean values without four-phonon scattering and with one isotope of each element, but is held at 0.42 W/(m K).", "By the fitted force constants, the lowest optical mode at Γ is 72 cm⁻¹, with 84% of its kinetic energy on Cd and 12% on O; and the lowest mode of the waves that double the cell, at q = (0, 0, 1/2), is 41 cm⁻¹, moving the atoms mostly along b, with 66% of its kinetic energy on Cd and 24% on O. A mode can be low because its atoms are heavy, so these shares needn't show which atom is held most loosely.", "At 600 K its phonons are strongly damped. Heat then also shifts their frequencies, which is left out, and can change the value by a third or more.", "A separate calculation of its harmonic spectrum, by frozen waves, found no imaginary mode at its own wavevectors."]}, "run_times": {"this_property": ["Drawing of randomly displaced supercells: 2 s on 4 vCPUs (Intel Xeon).", "r²SCAN single point, 34 runs: from 7 s to 11 s (both of those: 60 atoms, 2×2×2 k-mesh) on 16 vCPUs (AMD EPYC), summing to 4.9 min.", "r²SCAN single point, 112 runs: from 8 s (36 atoms, 6 k-points) to 23 s (48 atoms, 2×2×2 k-mesh) on 4 vCPUs, summing to 30 min.", "r²SCAN DFPT permittivity and Born charges with their ground state (12 atoms, 80 k-points, further k-points of its own for the field's response): 16 s on 16 vCPUs (AMD EPYC).", "phono3py and FourPhonon, phonon Boltzmann transport with three-phonon scattering and randomly sampled four-phonon processes, after a fit of force constants to given forces (12 atoms, 729 three-phonon q-points): 11 min on 16 vCPUs (AMD EPYC).", "Together these used 6.4 vCPU-hours."]}}